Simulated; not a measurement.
{"formula": "BiGa2S4", "space_group": "P4/nnc", "property": "Seebeck coefficient against doping and temperature", "of": {"carriers": "holes"}, "method": {"name": "Boltzmann equation at a constant relaxation time, on r²SCAN's bands with spin–orbit coupling", "program": "The DFT code and BoltzTraP2 26.3.1", "known_error": "In our only tests with gaps over 1 eV in r²SCAN, on three oxides and TiCoSb, whose gaps reach 2.2 eV, it fell short of all 14 measured coefficients, typically by a third. Our checks add no k-points between the lines that a note describes, so a value can occasionally be off by several times what they show, above all where many bands cross near an edge, as in a supercell."}, "notes": ["Each mass is that of one parabolic band with as many holes and the same conductivity or Seebeck coefficient.", "The values without an axis are for grains of all orientations side by side.", "While one sign of carrier conducts, the coefficient depends on how the relaxation time changes with energy, and not on its length. The second set of values has scattering in proportion to the density of states, which in doped crystals missed measurements by more, nearly always falling short, and sometimes had the wrong sign.", "Doping only moves the Fermi level in the static crystal's bands, which is crude at 10²¹ per cm³. Phonon drag and polarons are left out, and whether the crystal can be so doped or so heated isn't calculated.", "The remaining notes are on the crystal's structure and ground state.", "Without spin–orbit coupling, the gap in r²SCAN of a compound of Pb, Bi or Po can be far wider than the real one, as it is in PbTe and Bi₂Te₃.", "With spin–orbit coupling a gap in r²SCAN is usually too narrow, so it needn't be nearer the real one than the gap without."], "caution": "Some of these results are doubtful; see the notes after them.", "structure": {"origin_choice": 2, "cell": {"a": 7.594, "c": 12.113}, "sites": [["Bi", "4e", 0.25, 0.25, 0.1201], ["Ga", "4c", 0.25, 0.75, 0.75], ["Ga", "4d", 0.25, 0.75, 0], ["S", "16k", 0.0891, 0.5903, 0.6252]], "relaxed_in": "r²SCAN", "starting_structure": "a calculated one from the Materials Project"}, "values": {"net_doping_per_cm3": [1e+18, 1e+19, 1e+20, 1e+21], "seebeck_coefficient_microvolt_per_K": {"300 K": [666, 468, 275, 107], "600 K": [749, 551, 353, 162], "900 K": [784, 586, 388, 191]}, "seebeck_coefficient_with_scattering_by_density_of_states_microvolt_per_K": {"300 K": [601, 403, 211, 54], "600 K": [701, 503, 307, 129], "900 K": [765, 567, 370, 186]}, "seebeck_coefficient_by_axis_microvolt_per_K": {"a": {"300 K": [653, 454, 259, 82], "600 K": [731, 533, 335, 146], "900 K": [775, 576, 378, 184]}, "c": {"300 K": [747, 550, 360, 177], "600 K": [800, 602, 402, 196], "900 K": [806, 608, 408, 203]}}, "conductivity_over_relaxation_time_1e18_per_ohm_m_s": {"300 K": [0.011, 0.11, 1.1, 8.8], "600 K": [0.0078, 0.078, 0.77, 6.7], "900 K": [0.006, 0.06, 0.59, 5.4]}, "conductivity_over_relaxation_time_by_axis_1e18_per_ohm_m_s": {"a": {"300 K": [0.014, 0.14, 1.4, 9.8], "600 K": [0.0087, 0.086, 0.84, 6.8], "900 K": [0.0062, 0.062, 0.61, 5.3]}, "c": {"300 K": [0.0049, 0.049, 0.5, 6.8], "600 K": [0.0061, 0.061, 0.62, 6.5], "900 K": [0.0056, 0.056, 0.56, 5.4]}}, "undoped_seebeck_coefficient_microvolt_per_K": {"900 K": 364}, "undoped_seebeck_coefficient_with_scattering_by_density_of_states_microvolt_per_K": {"900 K": 175}, "undoped_seebeck_coefficient_by_axis_microvolt_per_K": {"a": {"900 K": 396}, "c": {"900 K": 298}}, "undoped_conductivity_over_relaxation_time_1e18_per_ohm_m_s": {"900 K": 2.4e-05}, "undoped_conductivity_over_relaxation_time_by_axis_1e18_per_ohm_m_s": {"a": {"900 K": 2.4e-05}, "c": {"900 K": 2.3e-05}}, "undoped_carriers_of_each_sign_per_cm3": {"900 K": 2500000000000000.0}, "fermi_level_below_the_valence_band_top_eV": {"300 K": [-0.14, -0.08, -0.02, 0.07], "600 K": [-0.34, -0.22, -0.1, 0.04], "900 K": [-0.56, -0.38, -0.2, -0.01]}, "conductivity_mass_in_electron_masses": {"300 K": [2.5, 2.5, 2.6, 3.2], "600 K": [3.6, 3.6, 3.7, 4.2], "900 K": [4.7, 4.7, 4.7, 5.3]}, "seebeck_mass_in_electron_masses": {"300 K": [3.8, 3.8, 3.9, 3.9], "600 K": [3.6, 3.6, 3.6, 3.4], "900 K": [3.2, 3.2, 3.2, 3.0]}, "highest_power_factor_over_relaxation_time_1e10_W_per_m_K2_s": {"300 K": 11, "600 K": 18, "900 K": 19}, "doping_at_that_power_factor_per_cm3": {"300 K": 5e+20, "600 K": 8e+20, "900 K": 1e+21}, "seebeck_coefficient_at_that_power_factor_microvolt_per_K": {"300 K": 158, "600 K": 184, "900 K": 191}, "gap_of_these_bands_eV": 2.05}, "ground_state": {"method": "r²SCAN", "program": "dft", "energy_above_hull_meV_per_atom": 0, "magnetic_order": "none"}, "notes_on_the_results": {"notes": ["The bands have a gap of 2.05 eV, against a gap of 2.89 eV without spin–orbit coupling.", "The sums count the calculated bands' states within 1.2 eV of the band edges, with BoltzTraP2's limit on the Fermi function's argument (fd._FD_XMAX) set to 60. For the second set, our script finds the mean squared velocity at each energy in bins of 0.005 meV, on up to eight randomly shifted k-meshes.", "BoltzTraP2 interpolated the bands from 119 k-points that symmetry leaves distinct, and misses further points near the edges by about 1 meV. The crystal's lattice planes lie up to 12.1 Å apart, so each k-point near a band edge was put on a line of 12 across the zone, at right angles to those planes. As a check, the sums were repeated with lines of half as many, and with a Fourier series that is smoother from one line to the next, each time with other random shifts. That changes the given tables of Seebeck coefficients and conductivities by 4% or less, with a coefficient's size taken as at least 86 μV/K and at most 500.", "The undoped values hang on the gap, and the coefficient above all on the assumption that electrons and holes have the same relaxation time. At 900 K they hold only for a perfect crystal, since a real one's defects can outnumber so few carriers. At 300 and 600 K so few carriers cross the gap that they aren't given.", "The highest power factor is sought among the dopings of 10¹⁷ to 10²¹ per cm³ that give the coefficient the carriers' own sign, and leave the Fermi level within 0.5 eV of the gap. At 900 K it is still rising at one of those limits."]}, "run_times": {"this_property": ["r²SCAN+SOC single point with band energies, 2 runs (28 atoms, 18 k-points): 18 s (bands at 12 k-points) and 91 s (bands at 77 k-points) on 16 vCPUs (AMD EPYC).", "r²SCAN+SOC single point with band energies (28 atoms, 18 k-points, bands at 68 k-points): 69 s on 16 vCPUs (Intel Xeon).", "BoltzTraP2, band interpolation and Boltzmann transport, 3 runs (28 atoms, 24 bands): from 7 s (68 irreducible k-points) to 10 s (119 irreducible k-points) on 4 vCPUs (AMD EPYC), summing to 25 s.", "Together these used 49 vCPU-minutes."]}}